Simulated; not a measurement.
{"formula": "Sr4SbI5", "space_group": "C2/m", "property": "band gap under pressure", "method": {"name": "r²SCAN+rVV10, from cells of slightly less and more volume with the shape and atoms relaxed, at 0 K", "program": "dft", "known_error": "In our tests of r²SCAN on nine mostly stiff crystals without moments, the gap's dE/d ln V was on average 1.0 eV from the measured one and its dE/dP 7 meV per GPa, though a soft crystal's error per GPa can be many times that."}, "notes": ["The slopes leave out spin–orbit coupling, which can change them.", "The remaining notes are on the crystal's structure and ground state.", "The gap of a halide in r²SCAN+rVV10 is typically 25 to 35% too narrow, by our tests."], "values": {"gap_slope_with_pressure_meV_per_GPa": -126, "gap_slope_with_log_volume_eV": 2.18, "least_direct_gap_slope_with_log_volume_eV": 2.09, "hydrostatic_bulk_modulus_GPa": 17.2}, "structure": {"cell": {"a": 20.51, "b": 4.753, "c": 9.249, "beta": 105.79}, "sites": [["Sr", "4i", 0.1637, 0, 0.1038], ["Sr", "4i", 0.4959, 0, 0.7586], ["Sb", "2a", 0, 0, 0], ["I", "2c", 0, 0, 0.5], ["I", "4i", 0.3319, 0, 0.1535], ["I", "4i", 0.3281, 0, 0.6488]], "relaxed_in": "r²SCAN+rVV10", "starting_structure": "a calculated one from the Alexandria database"}, "ground_state": {"method": "r²SCAN+rVV10", "program": "dft", "energy_above_hull_meV_per_atom": 8, "band_gap_eV": 1.8, "band_gap_with_spin_orbit_eV": 1.73, "magnetic_order": "none"}, "notes_on_the_results": {"notes": ["With 2% less and more volume (steps of 0.02 in ln V), and the shape and atoms relaxed, the pressure changes by +0.37 and −0.32 GPa, which is a bulk modulus of 17.2 GPa. Each 1% of volume changes a by 0.25%, b by 0.24% and c by 0.42%, and the angles too.", "The r²SCAN+rVV10 gap changes by −45 meV when squeezed and by +42 meV when stretched, so dE/d ln V is 2.18 eV and dE/dP is −126.4 meV per GPa.", "The least direct gap changes by −43 meV when squeezed and by +41 meV when stretched, so its dE/d ln V is 2.09 eV and its dE/dP is −121.2 meV per GPa."]}, "run_times": {"this_property": ["r²SCAN+rVV10 relaxation in a fixed cell, 9 runs (10 atoms, 96 k-points): from 9 s (1 step) to 51 s (5 steps) on 16 vCPUs, summing to 3.9 min.", "r²SCAN+rVV10 single point with band energies, 3 runs (10 atoms, 24 k-points, bands at 31 k-points): 9 to 19 s each on 16 vCPUs (Intel Xeon), summing to 39 s.", "Together these used 73 vCPU-minutes."]}}